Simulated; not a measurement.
{"formula": "AgCuF5", "space_group": "Cmcm", "property": "relaxed structure and formation energy", "method": {"name": "r²SCAN+rVV10", "program": "dft", "known_error": "On layered crystals in our tests, it missed measured formation enthalpies by 0.08 eV per atom and volumes by 1.9% on average; but in 131 F-rich crystals, r²SCAN+rVV10, mostly without a U, made every volume smaller than the measured one, by 6% on average. Its competing phases and elements may have used any of our builds. Put on one zero, their energies agreed within 0.13 meV per atom in nine of ten, but about one magnetic run in fifty ended in another state."}, "notes": ["A learned potential took the relaxation's first steps, and DFT finished it. No distortion of lower symmetry was looked for, except any that an order of spins or orbitals brings, so the crystal may be unstable against one.", "The hull is built from a list of measured and predicted phases of these elements, in the same method. Most of those were relaxed by a learned potential and then loosely by DFT, which in a few left the potential's cell as it was.", "In our tests the cohesive energies of 22 transition metals missed by 0.4 eV per atom on average, and a compound carries its elements' errors in proportion.", "A label such as F1 counts that element's sites, in the structure's order.", "The formation energy is relative to fcc Ag, fcc Cu and F₂ molecules.", "Without a U, r²SCAN+rVV10 can turn an insulating oxide or halide with moments into a metal.", "r²SCAN+rVV10 can give a metal moments that are too large, or that the real one lacks, and can choose the wrong order."], "caution": "Some of these results are doubtful; see the notes after them.", "values": {"formation_energy_eV_per_atom": -1.491, "energy_above_hull_meV_per_atom": 55, "cohesive_energy_eV_per_atom": 3.17, "band_gap_eV": 0.0, "states_at_fermi_level_per_eV_per_atom": 0.12, "unenhanced_sommerfeld_coefficient_mJ_per_K2_per_mol_of_atoms": 0.29, "density_g_per_cm3": 4.37, "volume_Å3_per_atom": 14.47, "magnetic_order": "ferrimagnetic", "kind_of_order_is_decided_in_this_method": true, "net_moment_μB_per_formula_unit": 1.0, "dimensions_of_bonding": 2, "is_polar": false, "nearest_neighbours_Å": {"Cu–F": 1.88, "Ag–F": 2.03}, "neighbours": {"Ag": "4 F at 2.03 Å [AgF₄ square]", "Cu": "6 F (4 at 1.88 and 2 at 1.91 Å) [CuF₆ octahedron, angles 86 to 94°]", "F1": "2 Cu at 1.91 Å (136° apart)", "F2": "1 Cu at 1.88 Å and 1 Ag at 2.03 Å (Cu–F–Ag 133°)"}, "shortest_distances_of_other_pairs_Å": {"Cu–Cu": 3.55, "Ag–Cu": 3.59}, "lowest_mixture_of_other_formulas": [{"formula": "CuF3", "space_group": "R-3c", "share_of_atoms": 0.571, "formation_energy_eV_per_atom": -1.698, "structure_is_from": "our own calculations"}, {"formula": "AgF2", "space_group": "Pbca", "share_of_atoms": 0.429, "formation_energy_eV_per_atom": -1.343, "structure_is_from": "the Materials Project"}], "energy_above_that_mixture_meV_per_atom": 55}, "structure": {"cell": {"a": 5.617, "b": 10.146, "c": 7.109}, "sites": [["Ag", "4c", 0, 0.366, 0.25], ["Cu", "4a", 0, 0, 0], ["F", "4c", 0, 0.07, 0.25], ["F", "16h", 0.2389, 0.1245, 0.5523]], "relaxed_in": "r²SCAN+rVV10", "before_relaxation": {"source": "a calculated one from the Alexandria database", "space_group": "Cmcm", "cell": {"a": 5.683, "b": 10.634, "c": 7.319}, "sites": [["Ag", "4c", 0, 0.3718, 0.25], ["Cu", "4a", 0, 0, 0], ["F", "4c", 0, 0.0664, 0.25], ["F", "16h", 0.2439, 0.1222, 0.5552]]}}, "notes_on_the_results": {"notes": ["The states at the Fermi level are averaged over about 0.1 eV. Its bands overlap so little that this average may be what gives it most of them, so they and the Sommerfeld coefficient are only rough.", "Through its 4 F, Ag shares corners with 4 Cu. Through its 6 F, Cu shares corners with 4 Ag and 2 Cu (Cu–F–Cu 136°).", "The strongest bonds, judged by their lengths, form layers, and the shortest contact between those is F–F at 2.66 Å.", "Another structure of this formula, one built by analogy with a form of CuAuF₅, in space group P-1, lies 53 meV per atom below the crystal. That structure has a formation energy of −1.544 eV per atom and 12.8 Å³ per atom, and is listed with 7 atoms in its primitive cell. On its own mesh of k-points, that structure's gap is 0.7 eV in r²SCAN+rVV10 (a full calculation may find another magnetic order, and a gap that differs by about 1 eV).", "It has no gap, as the valence and conduction bands overlap, by at least 0.05 eV."]}, "run_times": {"relaxation_and_ground_state": ["The learned potential PET-MAD, first guess at the structure, which DFT may not use (14 atoms): 16 s on 4 vCPUs (AMD EPYC).", "r²SCAN+rVV10 single point (14 atoms, 48 k-points, spin-polarised): 38 s on 4 vCPUs (AMD EPYC).", "r²SCAN+rVV10 single point, 2 runs (spin-polarised, light settings): 19 s (14 atoms, 144 k-points) and 27 s (28 atoms, 72 k-points) on 16 vCPUs (AMD EPYC).", "r²SCAN+rVV10 relaxation, 4 runs (14 atoms, spin-polarised): from 23 s (480 k-points, 2 steps) to 29 s (90 k-points, 8 steps) on 16 vCPUs (AMD EPYC), summing to 1.7 min.", "r²SCAN+rVV10 single point (14 atoms, 144 k-points, light settings): 11 s on 4 vCPUs (AMD EPYC).", "r²SCAN+rVV10 single point, 11 runs (spin-polarised, light settings): from 7 s (14 atoms, 144 k-points) to 24 s (28 atoms, 90 k-points) on 16 vCPUs (AMD EPYC), summing to 2.6 min.", "r²SCAN+rVV10 single point with band energies, 5 runs (14 atoms, 480 k-points, spin-polarised): from 21 s (bands at 35 k-points) to 33 s (bands at 319 k-points) on 16 vCPUs (AMD EPYC), summing to 2.2 min.", "Together these used 2.0 vCPU-hours."]}}